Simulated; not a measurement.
{"formula": "K3LiPu2O6", "space_group": "C2/m", "property": "relaxed structure and formation energy", "method": {"name": "r²SCAN", "program": "dft", "known_error": "On compounds of Pa to Cm in our tests, with or without rVV10, it missed over 50 measured formation enthalpies by 0.07 to 0.08 eV per atom and 147 volumes by 2.2% on average."}, "notes": ["A learned potential took the relaxation's first steps, and DFT finished it. No distortion of lower symmetry was looked for, except any that an order of spins or orbitals brings, so the crystal may be unstable against one.", "The values with spin–orbit coupling rest on a further run, with no atom moved and the spins started along c. All the others leave it out. With Pa to Cm we haven't tested the coupling's effect on the formation energy against measurement, and it can differ much between functionals and between programs.", "The hull is built from a list of measured and predicted phases of these elements, in the same method. Most of those were relaxed by a learned potential and then loosely by DFT, which in a few left the potential's cell as it was.", "In our tests the cohesive energies of Th to Cm missed by up to 1 eV per atom.", "The density takes Pu's mass number as 244.", "A label such as K1 counts that element's sites, in the structure's order.", "The formation energy is relative to bcc K, bcc Li, distorted δ-Pu (not its usual form, antiferromagnetic in r²SCAN, unlike the real metal) and O₂ molecules.", "Our list of phases has no other structure of this formula, so none was compared.", "A partly filled 5f shell has several states in r²SCAN, and a calculation can end in one that is up to 0.1 eV per atom above the lowest, with another gap and another ranking of the magnetic orders.", "The moments on plutonium are the spins alone, without the orbital moment, which opposes the spin and is usually as large or larger. The real moments on plutonium, and their order, may be quite different, or they may vanish.", "Plutonium has no stable isotope, so this crystal is radioactive.", "Its gap is called direct or indirect in the zone of the magnetic cell, which is twice as large as the crystal's primitive cell and folds its bands. r²SCAN puts the filled 5f levels of plutonium too high and the empty ones too low, so the real gap may be much wider than r²SCAN's, as it was by 1.5 to 2 eV in our tests of three dioxides.", "With spin–orbit coupling a gap in r²SCAN is usually too narrow, so it needn't be nearer the real one than the gap without.", "r²SCAN can choose the wrong magnetic order, or give one to a crystal that really has none."], "values": {"formation_energy_eV_per_atom": -2.577, "energy_above_hull_meV_per_atom": 38, "cohesive_energy_eV_per_atom": 4.88, "band_gap_eV": 1.18, "gap_is_direct": true, "least_direct_gap_eV": 1.18, "density_g_per_cm3": 6.16, "volume_Å3_per_atom": 15.9, "magnetic_order": "antiferromagnetic", "kind_of_order_is_decided_in_this_method": true, "net_moment_μB_per_formula_unit": 0.0, "formation_energy_with_spin_orbit_eV_per_atom": -2.598, "band_gap_with_spin_orbit_eV": 0.93, "dimensions_of_bonding": 3, "is_polar": false, "nearest_neighbours_Å": {"Pu–O": 2.23, "Li–O": 2.36, "K–O": 2.67}, "neighbours": {"K1": "6 O (2 at 2.67 and 4 at 2.83 Å) [KO₆ octahedron, angles 75 to 105°]", "K2": "6 O (2 at 2.72, 2 at 2.76 and 2 at 2.79 Å) [KO₆ octahedron, angles 73 to 108°]", "Li": "6 O (2 at 2.36 and 4 at 2.48 Å) [LiO₆ octahedron, angles 80 to 100°]", "Pu": "6 O (2 at 2.23, 2 at 2.26 and 2 at 2.27 Å) [PuO₆ octahedron, angles 79 to 97°]", "O1": "2 Pu at 2.26 Å, 1 Li at 2.36 Å and 3 K (1 at 2.67 and 2 at 2.76 Å)", "O2": "2 Pu at 2.23 and 2.27 Å, 1 Li at 2.48 Å and 3 K (1 at 2.72, 1 at 2.79 and 1 at 2.83 Å)"}, "shortest_distances_of_other_pairs_Å": {"K–K": 3.24, "Li–Pu": 3.43, "Pu–Pu": 3.45, "K–Li": 3.6, "K–Pu": 3.66}, "lowest_mixture_of_other_formulas": [{"formula": "K2PuO3", "space_group": "C2/c", "share_of_atoms": 0.75, "formation_energy_eV_per_atom": -2.559, "structure_is_by_analogy": true}, {"formula": "Li2O", "space_group": "Fm-3m", "share_of_atoms": 0.125, "formation_energy_eV_per_atom": -1.982, "structure_is_from": "the Materials Project"}, {"formula": "PuO2", "space_group": "Fm-3m", "share_of_atoms": 0.125, "formation_energy_eV_per_atom": -3.581, "structure_is_from": "the Materials Project"}], "energy_above_that_mixture_meV_per_atom": 38}, "structure": {"cell": {"a": 5.92, "b": 10.498, "c": 6.433, "beta": 107.33}, "sites": [["K", "2a", 0, 0, 0], ["K", "4g", 0, 0.3459, 0], ["Li", "2d", 0, 0.5, 0.5], ["Pu", "4h", 0, 0.1656, 0.5], ["O", "4i", 0.2098, 0, 0.6849], ["O", "8j", 0.2449, 0.3192, 0.6927]], "relaxed_in": "r²SCAN", "before_relaxation": {"source": "a calculated one from the Alexandria database", "space_group": "C2/m", "cell": {"a": 5.981, "b": 10.399, "c": 6.502, "beta": 107.51}, "sites": [["K", "2a", 0, 0, 0], ["K", "4g", 0, 0.3439, 0], ["Li", "2d", 0, 0.5, 0.5], ["Pu", "4h", 0, 0.167, 0.5], ["O", "4i", 0.2063, 0, 0.6844], ["O", "8j", 0.2426, 0.32, 0.6895]]}}, "notes_on_the_results": {"notes": ["Through its 6 O, Li shares edges with 6 Pu. Through its 6 O, Pu shares edges with 3 Li and 3 Pu. That count leaves out K.", "A run with spin–orbit coupling can settle in several states, so it was started both afresh and from the saved density of a run without the coupling. The start from the density gives the values with the coupling, since it ended 33 meV per Pu atom below the fresh start, which had a gap of 0.77 eV. These starts can't rule out a still lower state. Each run that read the density was on the DFT code, and its time includes a repeat of the run that saved it."]}, "run_times": {"relaxation_and_ground_state": ["The learned potential PET-OMat, first guess at the structure, which DFT may not use (12 atoms): 10 s on 4 vCPUs (Intel Xeon).", "r²SCAN single point, 6 runs (12 atoms, spin-polarised): from 18 s (80 k-points, light settings) to 33 s (60 k-points) on 4 vCPUs (AMD EPYC), summing to 2.4 min.", "r²SCAN single point, 14 runs (spin-polarised): from 14 s (12 atoms, 200 k-points) to 2.1 min (48 atoms, 20 k-points, light settings) on 16 vCPUs, summing to 7.8 min.", "r²SCAN relaxation, 2 runs (spin-polarised): 64 s (12 atoms, 100 k-points, 7 steps) and 2.5 min (24 atoms, 32 k-points, 6 steps) on 16 vCPUs (Intel Xeon).", "r²SCAN single point with band energies, 3 runs (24 atoms, spin-polarised): from 53 s (20 k-points, bands at 14 k-points) to 1.9 min (100 k-points, bands at 87 k-points) on 16 vCPUs (Intel Xeon), summing to 4.0 min.", "r²SCAN+SOC single point with band energies, 2 runs (24 atoms, 20 k-points): 5.3 min (bands at 14 k-points) and 37 min (with a search for the band edges over many further k-points) on 16 vCPUs (Intel Xeon).", "r²SCAN+SOC single point with band energies, 2 runs (24 atoms, 20 k-points): 25 min (bands at 14 k-points) and 2.8 h (with a search for the band edges over many further k-points) on 4 vCPUs (Intel Xeon).", "Together these used 28 vCPU-hours."]}}